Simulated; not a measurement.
{"formula": "Rb2Pm2HfSe6", "space_group": "C2/m", "property": "relaxed structure and formation energy", "method": {"name": "r²SCAN+rVV10", "program": "our DFT code"}, "notes": ["A learned potential took the relaxation's first steps, and DFT finished it. No distortion of lower symmetry was looked for, except any that an order of spins or orbitals brings, so the crystal may be unstable against one.", "The values with spin–orbit coupling rest on a further run, with no atom moved. All the others leave it out.", "The hull is built from a list of measured and predicted phases of these elements, in the same method. Most of those were relaxed by a learned potential and then loosely by DFT, which in a few left the potential's cell as it was.", "The density takes Pm's mass number as 145.", "A label such as Se1 counts that element's sites, in the structure's order.", "The formation energy is relative to bcc Rb, double hcp Pm, hcp Hf and trigonal Se.", "Our list of phases has no other structure of this formula, so none was compared.", "Pm is calculated as trivalent, with its 4f electrons held in the core, so their moment and levels are left out. Its PAW file is pslibrary's, regenerated with an added f projector that was set by agreement with VASP.", "Holding 4f in the core leaves false steps in formation energy from one lanthanide to the next. The energy above the hull mostly cancels these steps. A frozen 4f shell overstates the lanthanides' contraction. In our r²SCAN tests against measured cells, insulators' volumes were typically 2% too large with Pr or Nd and 1 to 2% too small with Dy to Tm, against 0.5% too large with Y, La or Lu.", "Promethium has no stable isotope, so this crystal is radioactive.", "The gap in r²SCAN+rVV10 is typically 20 to 30% too narrow, by our tests.", "With spin–orbit coupling a gap in r²SCAN+rVV10 is usually too narrow, so it needn't be nearer the real one than the gap without.", "Its values with spin–orbit coupling are our DFT code's without it, plus the changes that VASP finds in r²SCAN, since our DFT code can't add it with our PAW files that hold 4f electrons in the core."], "structure": {"cell": {"a": 7.18, "b": 12.32, "c": 8.41, "beta": 107.28}, "sites": [["Rb", "4g", 0, 0.1731, 0], ["Pm", "4h", 0, 0.3333, 0.5], ["Hf", "2c", 0, 0, 0.5], ["Se", "4i", 0.2402, 0, 0.3064], ["Se", "8j", 0.2235, 0.1541, 0.6953]], "relaxed_in": "r²SCAN+rVV10", "before_relaxation": {"source": "a calculated one from the Alexandria database", "space_group": "C2/m", "cell": {"a": 7.248, "b": 12.413, "c": 8.561, "beta": 107.03}, "sites": [["Rb", "4g", 0, 0.1719, 0], ["Pm", "4h", 0, 0.3331, 0.5], ["Hf", "2c", 0, 0, 0.5], ["Se", "4i", 0.2409, 0, 0.3095], ["Se", "8j", 0.222, 0.1543, 0.6923]]}}, "values": {"formation_energy_eV_per_atom": -1.878, "energy_above_hull_meV_per_atom": 19, "band_gap_eV": 1.91, "gap_is_direct": false, "least_direct_gap_eV": 2.23, "density_g_per_cm3": 5.2, "volume_Å3_per_atom": 32.29, "magnetic_order_without_4f_moments": "none", "formation_energy_with_spin_orbit_eV_per_atom": -1.872, "band_gap_with_spin_orbit_eV": 1.75, "least_direct_gap_with_spin_orbit_eV": 2.21, "dimensions_of_bonding": 3, "is_polar": false, "nearest_neighbours_Å": {"Hf–Se": 2.7, "Pm–Se": 2.92, "Rb–Se": 3.39}, "neighbours": {"Rb": "6 Se (2 at 3.39, 2 at 3.41 and 2 at 3.47 Å)", "Pm": "6 Se (2 at 2.92 and 4 at 2.93 Å) [PmSe₆ octahedron, angles 81 to 94°]", "Hf": "6 Se at 2.70 Å [HfSe₆ octahedron]", "Se1": "1 Hf at 2.70 Å, 2 Pm at 2.92 Å and 2 Rb at 3.39 Å", "Se2": "1 Hf at 2.70 Å, 2 Pm at 2.93 Å and 2 Rb at 3.41 and 3.47 Å"}, "lowest_mixture_of_other_formulas": [{"formula": "RbPmSe2", "space_group": "R-3m", "share_of_atoms": 0.727, "formation_energy_eV_per_atom": -2.03, "structure_is_by_analogy": true}, {"formula": "HfSe2", "space_group": "P-3m1", "share_of_atoms": 0.273, "formation_energy_eV_per_atom": -1.545, "structure_is_from": "the Materials Project"}], "energy_above_that_mixture_meV_per_atom": 19}, "notes_on_the_results": {"notes": ["Through its 6 Se, Pm shares edges with 3 Pm and 3 Hf. Through its 6 Se, Hf shares edges with 6 Pm. That count leaves out Rb.", "No moments survive from a start with parallel spins.", "The band gap is indirect, from Γ to the zone-boundary point k = (0, 1, 0). The least direct gap lies at the zone-boundary point k = (0, 1, 0). Here k is in the reciprocal axes of the conventional cell.", "In VASP's r²SCAN, the gap with spin–orbit coupling is 1.80 eV, against 1.95 eV without it. Its band edges weren't searched for again with spin–orbit coupling, so its gap with that may be too wide."], "on_the_method": {"known_error": "On compounds with a large volume per atom in our tests, it missed measured formation enthalpies by 0.06 eV per atom and volumes by 1.7% on average. Its competing phases and elements may have used any of our builds. Put on one zero, their energies agreed within 0.13 meV per atom in nine of ten, but about one magnetic run in fifty ended in another state."}}, "run_times": {"relaxation_and_ground_state": ["The learned potential PET-OMat, first guess at the structure, which DFT may not use (11 atoms): 8 s on 4 vCPUs (AMD EPYC).", "Our DFT code, r²SCAN+rVV10 single point (11 atoms, 24 k-points, spin-polarised): 28 s on 4 vCPUs (Intel Xeon).", "Our DFT code, r²SCAN+rVV10 single point (11 atoms, 108 k-points): 17 s on 16 vCPUs (Intel Xeon).", "Our DFT code, r²SCAN+rVV10 relaxation (11 atoms, 24 k-points, 5 steps): 15 s on 16 vCPUs (Intel Xeon).", "Our DFT code, r²SCAN+rVV10 single point with band energies (11 atoms, 24 k-points, bands at 77 k-points): 7 s on 16 vCPUs (AMD EPYC).", "Our DFT code, r²SCAN+rVV10 single point with band energies (11 atoms, 24 k-points, bands at 10 k-points): 17 s on 4 vCPUs (Intel Xeon)."]}}